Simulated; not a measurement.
{"formula": "BaAg2SiSe2S2", "space_group": "C2", "property": "band gap under pressure", "method": {"name": "r²SCAN+rVV10, from cells of slightly less and more volume with the shape and atoms relaxed, at 0 K", "program": "dft", "known_error": "In our tests of r²SCAN on nine mostly stiff crystals without moments, the gap's dE/d ln V was on average 1.0 eV from the measured one and its dE/dP 7 meV per GPa, though a soft crystal's error per GPa can be many times that."}, "notes": ["The remaining notes are on the crystal's structure and ground state.", "r²SCAN+rVV10 puts Cu's and Ag's filled d levels too high, so such a compound's gap is typically 0.6 to 1.1 eV too narrow, and can close."], "values": {"gap_slope_with_pressure_meV_per_GPa": -38.2, "gap_slope_with_log_volume_eV": 1.59, "least_direct_gap_slope_with_log_volume_eV": 1.98, "hydrostatic_bulk_modulus_GPa": 41.7}, "structure": {"cell": {"a": 9.661, "b": 8.041, "c": 6.851, "beta": 133.25}, "sites": [["Ag", "2a", 0, 0, 0], ["Ag", "2a", 0, 0.3857, 0], ["Ba", "2b", 0, 0.6792, 0.5], ["Si", "2b", 0, 0.1685, 0.5], ["Se", "4c", 0.1927, 0.3303, 0.8757], ["S", "4c", 0.18, 0.0226, 0.4933]], "relaxed_in": "r²SCAN+rVV10", "starting_structure": "a calculated one from the Open Quantum Materials Database"}, "ground_state": {"method": "r²SCAN+rVV10", "program": "dft", "energy_above_hull_meV_per_atom": 12, "band_gap_eV": 1.03, "magnetic_order": "none"}, "notes_on_the_results": {"notes": ["With 2% less and more volume (steps of 0.02 in ln V), and the shape and atoms relaxed, the pressure changes by +0.89 and −0.78 GPa, which is a bulk modulus of 41.7 GPa. Each 1% of volume changes a by 0.27%, b by 0.49% and c by 0.00%, and the angles too.", "The r²SCAN+rVV10 gap changes by −31 meV when squeezed and by +33 meV when stretched, so dE/d ln V is 1.59 eV and dE/dP is −38.2 meV per GPa.", "The least direct gap changes by −39 meV when squeezed and by +40 meV when stretched, so its dE/d ln V is 1.98 eV and its dE/dP is −47.4 meV per GPa."]}, "run_times": {"this_property": ["r²SCAN+rVV10 relaxation in a fixed cell, 7 runs (8 atoms, 192 k-points): from 10 s (1 step) to 29 s (5 steps) on 16 vCPUs (AMD EPYC), summing to 2.5 min.", "r²SCAN+rVV10 single point with band energies (8 atoms, 5×5×5 k-mesh, bands at 68 k-points): 11 s on 16 vCPUs (AMD EPYC).", "r²SCAN+rVV10 single point with band energies, 2 runs (8 atoms, 60 k-points, bands at 59 k-points): 23 to 24 s each on 4 vCPUs (AMD EPYC).", "Together these used 46 vCPU-minutes."]}}